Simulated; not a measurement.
{"formula": "AgPd2F11", "space_group": "Ibam", "property": "orbital make-up of the electronic states", "method": {"name": "r²SCAN+rVV10, with Löwdin's projections of the states", "program": "our DFT code", "known_error": "In our tests on 61 crystals, our DFT code and VASP agreed within 0.05 eV on a centre and 1 point on a share nine times in ten, but another choice of orbitals often changes a share by 10 to 60% of itself, and typically moves a centre by 0.1 eV, or by 0.3 for an early metal's d and 0.7 for a metal's p."}, "notes": ["Our DFT code projects the states on free atoms' orbitals, made orthogonal by Löwdin's method, and our own script averages over energy, so counts and shares are approximate.", "A shell's centre is the mean energy of the middle 80% of its filled states, over all its element's atoms, and its marks are the means around their 10% and 90% points. Its count includes its share of the bonds, so a formally empty shell has one too.", "What a shell has below the lowest energy that is counted, as in the 2s bands of N, O and F, is left out, so its count can be short.", "Energies are from the valence-band top, and states are counted down to −12 eV. A shell may have gaps between its marks, so its centre is a mean and needn't be a level. Weight in a distant band can pull a mark far out, and the centre too.", "The shares of the highest filled and the lowest empty state are means over any states that are degenerate with them. Those within 0.3 eV can differ, since a flatter band nearby can outweigh that state.", "The rest of the states lies in shells that aren't named, such as most elements' outer s, or in no orbital, as between the atoms. Most metals' empty p shells aren't projected on, so their neighbours' counts and shares take in part of that weight."], "caution": "The crystal's structure or ground state is in some doubt; see the notes after the results.", "values": {"filled_shells": {"Ag 4d": {"electrons_per_atom": 9.2, "centre_eV": -3.16, "lower_mark_eV": -6.0, "upper_mark_eV": -1.6}, "Pd 4d": {"electrons_per_atom": 7.5, "centre_eV": -3.77, "lower_mark_eV": -6.4, "upper_mark_eV": -0.2}, "F 2p": {"electrons_per_atom": 5.5, "centre_eV": -2.83, "lower_mark_eV": -5.8, "upper_mark_eV": -0.6}}, "shares_within_0.3_eV_of_the_valence_band_top_percent": {"F 2p": 62, "Pd 4d": 35, "Ag 4d": 1, "the rest": 2}, "shares_within_0.3_eV_of_the_conduction_band_bottom_percent": {"F 2p": 51, "Ag 4d": 33, "Pd 4d": 14, "the rest": 2}, "shares_of_the_highest_filled_state_percent": {"F 2p": 63, "Pd 4d": 35, "the rest": 1}, "shares_of_the_lowest_empty_state_percent": {"F 2p": 49, "Ag 4d": 36, "Pd 4d": 13, "the rest": 3}}, "structure": {"cell": {"a": 7.914, "b": 10.209, "c": 10.497}, "sites": [["Ag", "4a", 0, 0, 0.25], ["Pd", "8j", 0.2226, 0.4102, 0], ["F", "4d", 0.5, 0, 0], ["F", "8j", 0.0683, 0.8312, 0], ["F", "16k", 0.1475, 0.3036, 0.131], ["F", "16k", 0.1943, 0.0316, 0.1289]], "relaxed_in": "r²SCAN+rVV10", "starting_structure": "a calculated one from the Alexandria database"}, "ground_state": {"method": "r²SCAN+rVV10", "program": "our DFT code", "energy_above_hull_meV_per_atom": 71, "magnetic_order": "none"}, "notes_on_the_results": {"notes": ["The remaining notes are on the crystal's structure and ground state.", "In r²SCAN+rVV10, a gap as narrow as this crystal's is often half the real one, or less."]}, "run_times": {"this_property": ["Our DFT code, r²SCAN+rVV10 single point with density of states (28 atoms, 5×5×5 k-mesh, 9×9×9 k-mesh for the density of states): 82 s on 16 vCPUs (AMD EPYC)."]}}